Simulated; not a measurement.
{"formula": "CsRbBeF4", "space_group": "P2_1/m", "property": "spin–orbit splittings at the band edges", "method": {"name": "r²SCAN with spin–orbit coupling", "program": "dft", "known_error": "In our tests on 11 semiconductors with no atom heavier than tellurium, r²SCAN's split-off energies were typically 5% under the measured ones (in Carrier and Wei, arXiv:cond-mat/0403409), while its gaps are usually too narrow, and its spin splittings have had only one test against measurement (Sakano et al., arXiv:1205.3005)."}, "notes": ["The bands, and so the gap, were made self-consistent with spin–orbit coupling, with no atom moved.", "The crystal has an inversion, which with time reversal keeps every level twofold, so no band's spins are split.", "Coordinates of k are in the reciprocal axes of the conventional cell.", "The remaining notes are on the crystal's structure and ground state.", "The gap of a halide in r²SCAN is typically 25 to 35% too narrow, by our tests."], "caution": "The crystal's structure or ground state is in some doubt; see the notes after the results.", "structure": {"cell": {"a": 5.691, "b": 5.807, "c": 8.013, "beta": 95.28}, "sites": [["Cs", "2e", 0.2625, 0.25, 0.1236], ["Rb", "2e", 0.7903, 0.25, 0.5162], ["Be", "2e", 0.2904, 0.25, 0.7134], ["F", "2e", 0.2994, 0.25, 0.5171], ["F", "2e", 0.543, 0.25, 0.8018], ["F", "4f", 0.1535, 0.033, 0.7615]], "relaxed_in": "r²SCAN", "starting_structure": "a calculated one from the Alexandria database"}, "values": {"r²SCAN_gap_without_the_coupling_eV": 7.45, "r²SCAN_gap_with_the_coupling_eV": 7.45, "valence_top_at": "zone-boundary point k = (0, 0, 0.5)", "conduction_bottom_at": "Γ", "valence_spin_splitting_meV": 0, "valence_spin_splitting_coefficient_α_eV_Å": 0, "conduction_spin_splitting_meV": 0, "conduction_spin_splitting_coefficient_α_eV_Å": 0}, "ground_state": {"method": "r²SCAN", "program": "dft", "energy_above_hull_meV_per_atom": 20, "magnetic_order": "none"}, "notes_on_the_results": {"notes": ["Without the coupling, neither edge is a threefold level that lies clear of the other bands, so no split-off energy is given.", "The remaining notes are on the crystal's structure and ground state.", "The crystal's relaxation moved far from the starting structure."]}, "run_times": {"this_property": ["r²SCAN+SOC single point with band energies (14 atoms, 36 k-points, with a search for the band edges): 3.2 min on 16 vCPUs (Intel Xeon)."]}}